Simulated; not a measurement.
{"formula": "CaZrO3", "space_group": "Cmcm", "property": "Seebeck coefficient against doping and temperature", "of": {"carriers": "holes"}, "method": {"name": "Boltzmann equation at a constant relaxation time, on r²SCAN's bands with spin–orbit coupling", "program": "The DFT code and BoltzTraP2 26.3.1", "known_error": "In our only tests with gaps over 1 eV in r²SCAN, on three oxides and TiCoSb, whose gaps reach 2.2 eV, it fell short of all 14 measured coefficients, typically by a third. Our checks add no k-points between the lines that a note describes, so a value can occasionally be off by several times what they show, above all where many bands cross near an edge, as in a supercell."}, "notes": ["Each mass is that of one parabolic band with as many holes and the same conductivity or Seebeck coefficient.", "The values without an axis are for grains of all orientations side by side.", "While one sign of carrier conducts, the coefficient depends on how the relaxation time changes with energy, and not on its length. The second set of values has scattering in proportion to the density of states, which in doped crystals missed measurements by more, nearly always falling short, and sometimes had the wrong sign.", "Doping only moves the Fermi level in the static crystal's bands, which is crude at 10²¹ per cm³. Phonon drag and polarons are left out, and whether the crystal can be so doped or so heated isn't calculated.", "The remaining notes are on the crystal's structure and ground state.", "The gap in r²SCAN is typically 20 to 30% too narrow, by our tests."], "caution": "Some of these results are doubtful; see the notes after them.", "structure": {"cell": {"a": 8.02, "b": 8.078, "c": 8.085}, "sites": [["Ca", "4c", 0, 0.0106, 0.25], ["Ca", "4c", 0, 0.4812, 0.25], ["Zr", "8d", 0.25, 0.25, 0], ["O", "8e", 0.1838, 0, 0], ["O", "8f", 0, 0.3112, 0.5529], ["O", "8g", 0.1878, 0.2582, 0.25]], "relaxed_in": "r²SCAN", "starting_structure": "a guess, made by putting other elements into another crystal's structure, and relaxing or resizing it with learned potentials"}, "values": {"net_doping_per_cm3": [1e+18, 1e+19, 1e+20, 1e+21], "seebeck_coefficient_microvolt_per_K": {"300 K": [702, 505, 315, 166], "600 K": [835, 637, 440, 250], "900 K": [890, 691, 493, 298]}, "seebeck_coefficient_with_scattering_by_density_of_states_microvolt_per_K": {"300 K": [578, 380, 192, 46], "600 K": [721, 523, 326, 145], "900 K": [801, 603, 405, 215]}, "seebeck_coefficient_by_axis_microvolt_per_K": {"a": {"300 K": [684, 487, 298, 158], "600 K": [824, 626, 429, 241], "900 K": [880, 682, 484, 289]}, "b": {"300 K": [744, 546, 352, 180], "600 K": [846, 648, 450, 256], "900 K": [890, 692, 494, 297]}, "c": {"300 K": [682, 485, 298, 160], "600 K": [848, 649, 453, 268], "900 K": [null, null, null, null]}}, "conductivity_over_relaxation_time_1e18_per_ohm_m_s": {"300 K": [0.014, 0.14, 1.3, 11], "600 K": [0.0081, 0.081, 0.81, 7.5], "900 K": [0.0059, 0.059, 0.59, 5.7]}, "conductivity_over_relaxation_time_by_axis_1e18_per_ohm_m_s": {"a": {"300 K": [0.023, 0.23, 2.1, 16], "600 K": [0.012, 0.12, 1.2, 11], "900 K": [0.0083, 0.083, 0.82, 7.8]}, "b": {"300 K": [0.012, 0.12, 1.3, 12], "600 K": [0.009, 0.09, 0.89, 8.5], "900 K": [0.0067, 0.067, 0.67, 6.5]}, "c": {"300 K": [0.0062, 0.062, 0.58, 4.3], "600 K": [0.0035, 0.035, 0.35, 3.2], "900 K": [null, null, null, null]}}, "fermi_level_below_the_valence_band_top_eV": {"300 K": [-0.13, -0.07, -0.01, 0.06], "600 K": [-0.36, -0.24, -0.12, 0.0], "900 K": [-0.62, -0.44, -0.26, -0.07]}, "conductivity_mass_in_electron_masses": {"300 K": [2.0, 2.1, 2.1, 2.6], "600 K": [3.5, 3.5, 3.5, 3.8], "900 K": [4.7, 4.7, 4.8, 5.0]}, "seebeck_mass_in_electron_masses": {"300 K": [5.0, 5.1, 5.3, 7.1], "600 K": [7.1, 7.1, 7.1, 7.3], "900 K": [7.2, 7.2, 7.2, 7.2]}, "highest_power_factor_over_relaxation_time_1e10_W_per_m_K2_s": {"300 K": 30, "600 K": 47, "900 K": 50}, "doping_at_that_power_factor_per_cm3": {"300 K": 1e+21, "600 K": 1e+21, "900 K": 1e+21}, "seebeck_coefficient_at_that_power_factor_microvolt_per_K": {"300 K": 166, "600 K": 250, "900 K": 298}, "gap_of_these_bands_eV": 4.16}, "ground_state": {"method": "r²SCAN", "program": "dft", "energy_above_hull_meV_per_atom": 35, "magnetic_order": "none"}, "notes_on_the_results": {"notes": ["The bands have a gap of 4.16 eV, against a gap of 4.17 eV without spin–orbit coupling.", "Within 0.3 eV of their top, the valence bands have maxima at Γ (one valley), at Γ (one valley, 0.02 eV lower), at Γ (one valley, shared by 2 bands, 0.08 eV lower), at a point near k = (0.42, 0.28, 0.5) (4 valleys, 0.12 eV lower) and further off at other points. Here k is in the reciprocal axes of the conventional cell. Valleys with a barrier of under 15 meV between them count as one. Where two bands cross, the interpolation can make the crossing look like a valley.", "The sums count the calculated bands' states within 1.2 eV of the band edges, with BoltzTraP2's limit on the Fermi function's argument (fd._FD_XMAX) set to 60. For the second set, our script finds the mean squared velocity at each energy in bins of 0.005 meV, on up to eight randomly shifted k-meshes.", "BoltzTraP2 interpolated the bands from 473 k-points that symmetry leaves distinct, and misses further points near the edges by about 2 meV. The crystal's lattice planes lie up to 8.1 Å apart, so each k-point near a band edge was put on a line of 12 across the zone, at right angles to those planes. As a check, the sums were repeated with lines of half as many, and with a Fourier series that is smoother from one line to the next, each time with other random shifts. That changes the given tables of Seebeck coefficients and conductivities by 5% or less, with a coefficient's size taken as at least 86 μV/K and at most 500. Any that it changes by over 5%, or doesn't give, is null, as is an axis's coefficient wherever its conductivity is. So is any mass or power factor that rests on one, or itself changes by over 10%, or whose best doping isn't settled.", "The highest power factor is sought among the dopings of 10¹⁷ to 10²¹ per cm³ that give the coefficient the carriers' own sign, and leave the Fermi level within 0.5 eV of the gap. At 300, 600 and 900 K it is still rising at one of those limits.", "The remaining notes are on the crystal's structure and ground state.", "The crystal lies 35 meV per atom above another structure of this formula, a measured one (COD 1532747) in space group Pnma."]}, "run_times": {"this_property": ["r²SCAN+SOC single point with band energies, 3 runs (20 atoms, 32 k-points): from 24 s (bands at 31 k-points) to 54 s (bands at 118 k-points) on 16 vCPUs (AMD EPYC), summing to 2.0 min.", "r²SCAN+SOC single point with band energies, 2 runs (20 atoms, 32 k-points, bands at 159 k-points): 2.8 to 4.6 min each on 16 vCPUs (Intel Xeon).", "BoltzTraP2, band interpolation and Boltzmann transport, 3 runs (20 atoms, 22 bands): from 22 s to 27 s (both of those: 473 irreducible k-points) on 4 vCPUs, summing to 72 s.", "BoltzTraP2, band interpolation and search for valleys (20 atoms, 22 bands, 161 irreducible k-points): 3 s on 4 vCPUs (AMD EPYC).", "Together these used 2.6 vCPU-hours."]}}